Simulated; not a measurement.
{"property": "hyperfine couplings of a paramagnetic defect, as ESR and ENDOR would see them", "host": "zinc-blende GaP", "formula": "GaP", "defect": "a vacancy of P next to an interstitial H", "symbol": "v_P–H_i", "charge": 1, "spin_S": "1/2", "method": "Every coupling is calculated by DFT, and not measured, in the plane-wave PAW program VASP 6.6.1 (a patched build), with the tensors as in Szász, Hornos, Marsman and Gali (Phys. Rev. B 88, 075202). Each is under its method's name: the screened hybrid HSE06; DD-PBE0, an unscreened hybrid with a share of 1/ε∞ = 0.107 of exact exchange (with ε∞ from r²SCAN in our DFT code); the meta-GGA r²SCAN; or the GGA PBEsol. With less exact exchange a trapped carrier tends to spread further. The cell has 216 sites, on r²SCAN's lattice from our DFT code, with one mean-value k-point, a cutoff of 400 eV and the PAW files Ga_GW, H and P_GW. The starting structure and the spin came from an earlier search over sites, shapes and spins, in r²SCAN and HSE06 in our DFT code. HSE06 relaxed it at that spin, aiming at forces under 0.05 eV/Å. Each method was then made self-consistent at that one structure and spin, from HSE06's orbitals. To show the one k-point's error, which is probably smaller in the hybrids, PBEsol was also run on a 2×2×2 Monkhorst–Pack mesh. It leaves out the frozen core's polarisation at Ga and P. No quadrupole coupling is given for Ga, as the field gradient there depends too much on the PAW file or on spin–orbit coupling. The calculation is scalar-relativistic, with no spin–orbit coupling, and so has no g shift and no orbital term. It has no vibrations either. Nuclear spins, moments and abundances are from EasySpin's table, after Stone (IAEA INDC(NDS)-0658 and 0650).", "lab_check": "For nuclei other than transition-metal guests' own, the method passed its check against 73 measured couplings of 45 centres: HSE06's median error in a coupling's size was 7%, with 65 within 30%. DD-PBE0's was 7%, r²SCAN's 10% and PBEsol's 19%. HSE06's median error in 16 measured quadrupole couplings' sizes was 8%, and 58 of 71 centres had the point group of their source's model. Signs weren't checked, and many of the measured values were read from abstracts or from others' tables. Another 8 measured centres have no finished calculation.", "known_error": "In tests in HSE06 on a few centres, the largest coupling of the atom with the most spin changed by up to 7% in a cell twice as large (5 centres, in SiC, AlN, Si₃N₄ and HfO₂), by up to 3% with a higher cutoff and finer grids (9 centres), and by under 1% when relaxed further (10). In the first two of those tests, weaker couplings changed by up to 11% and 6%. All of those were at the Γ point. For five more centres in smaller cells of InGaZnO₄, In₂O₃ and ZnO, three of them at a mean-value point, the higher cutoff and finer grids changed none by over 4%. In narrower gaps the spin reaches further, and the errors are larger: for Se⁺ in Si, in PBEsol, 512 sites on a mesh changed the nearest Si's coupling by about 20%, and a weaker one by over a factor of two. Each PAW file was tested on a few small radicals or free ions, against all-electron X2C in PySCF in the same functional, with the coupling's operator by our own code. Each isotope below has VASP's error in a for the worst test with s-like spin, and for the worst with pure p or d spin, whose a comes from polarisation alone, where there was such a test. Those errors are percentages of the all-electron HSE06 value, and a positive one lies on the side away from zero. With p or d spin, much of r²SCAN's and PBEsol's difference from HSE06 in a is this error in the core's treatment, so b and the atoms' spins compare the functionals more fairly. The field gradients weren't tested in that way. Quadrupole couplings of B, Zn, Ga, Ge and In may be somewhat off. Searching 61 defects again, with three times the random moves, found a lower state at 7 of their 183 stable charges (4%).", "definitions": "Couplings are for H = S·A·I, with the state's whole spin S, and include the sign of the isotope's magnetic moment. The isotropic part a is the contact term. The axial part b is half of the dipolar principal value of largest size, so an axial tensor has a + 2b along its axis and a − b across it. At g = 2, 28.0 MHz splits a line by 1 mT. Vzz is the electric field gradient's principal value of largest size, and η is |Vxx − Vyy|/|Vzz|. In the methods other than HSE06, b and Vzz are from the principal values whose axes lie nearest to HSE06's. An atom's spin is the net spin, in electrons, of all the space that is nearer to it than to any other atom, so a vacancy's is shared among its neighbours. The parts by angular momentum are those within its PAW sphere, which misses much of a diffuse orbital and can take in some of a neighbour's. Places are in Å from the defect's middle. They and the axes are in the Cartesian frame of the primitive cell below. A small v is a vacancy.", "notes": ["In the search this charge was never the lowest, at any Fermi level in the gap, so it would be seen only out of equilibrium, as after light or irradiation."], "structure_in_HSE06": {"in_words": "One H lies between the sites, with 1 Ga at 1.60 Å. A 4-fold site of P is empty, 0.77 Å from the H.", "atoms_as_element_x_y_z_spin": ["H 0.24 -0.18 0.24 0.11", "Ga 1.14 -1.16 1.14 0.03", "Ga -1.63 -1.10 -1.62 0.33", "Ga 1.27 1.70 -1.80 0.07", "Ga -1.81 1.70 1.27 0.07", "P 2.52 0.17 2.52 0.02", "P 2.48 -2.54 -0.22 0.01", "P -0.22 -2.54 2.49 0.01"]}, "spin_on_all_atoms_by_element": {"HSE06": {"Ga": 0.63, "H": 0.11, "P": 0.26}, "DD-PBE0": {"Ga": 0.61, "H": 0.11, "P": 0.28}, "r²SCAN": {"Ga": 0.62, "H": 0.11, "P": 0.27}, "PBEsol": {"Ga": 0.6, "H": 0.11, "P": 0.29}, "PBEsol on the mesh": {"Ga": 0.58, "H": 0.11, "P": 0.31}}, "isotopes": {"¹H": {"I": "1/2", "γ/2π_MHz/T": 42.577, "natural_abundance_percent": 99.9885, "tests_on_radicals": {"with s-like spin": {"all_electron_a_in_HSE06_MHz": 1440, "VASP's_error_percent": {"HSE06": 0, "r²SCAN": 1, "PBEsol": 0}}}}, "⁶⁹Ga": {"I": "3/2", "γ/2π_MHz/T": 10.248, "Q_barn": 0.171, "natural_abundance_percent": 60.108, "tests_on_radicals": {"with s-like spin": {"all_electron_a_in_HSE06_MHz": 1783, "VASP's_error_percent": {"HSE06": 1, "r²SCAN": -4, "PBEsol": 1}}, "with pure p spin": {"all_electron_a_in_HSE06_MHz": -310, "VASP's_error_percent": {"HSE06": 6, "r²SCAN": 39, "PBEsol": 2}}, "VASP's_error_in_b_in_HSE06_percent": 3}}, "³¹P": {"I": "1/2", "γ/2π_MHz/T": 17.251, "natural_abundance_percent": 100.0, "tests_on_radicals": {"with s-like spin": {"all_electron_a_in_HSE06_MHz": 1159, "VASP's_error_percent": {"HSE06": 2, "r²SCAN": -4, "PBEsol": 3}}, "with pure p spin": {"all_electron_a_in_HSE06_MHz": 131, "VASP's_error_percent": {"HSE06": 14, "r²SCAN": -21, "PBEsol": 31}}, "VASP's_error_in_b_in_HSE06_percent": -1}}}, "about_the_shells": "No symmetry was imposed on the runs. The approximate point group has those of the crystal's operations that keep the nearby atoms within 0.07 Å (0.2 Å in a flexible network, if its bonds match), and the main spins and their couplings within 15%, in HSE06 or on a mesh if one was run. Spins and tensors are averaged over it, since the supercell and its k-point often have less symmetry than the defect. Where they split like nuclei by more than that, the group found is too low. A shell is the nuclei of one element that lie about as far from the defect's middle and whose principal values match within about 5% of the largest, by symmetry or by chance. Its values are their mean, and its place, neighbours and axis are those of one of them. Only the defect's own atoms, those with the most spin and the most strongly coupled are given, and none that lies nearly as close to the defect's image in the next cell. The values are for one frozen structure, whose spin can be gathered on fewer atoms than ESR finds. A real centre that hops or tunnels between like distortions shows their average, and one on another of the host's sites may differ.", "approximate_point_group": "Cs", "shells": [{"nucleus": "¹H", "count": 1, "role": "the defect's own", "place_Å": "0.24 -0.18 0.24", "from_the_nearest_atom_with_the_most_spin_Å": 2.79, "neighbours": "1 Ga at 1.60 Å", "spin_on_each_atom": {"HSE06": 0.113, "DD-PBE0": 0.11, "r²SCAN": 0.107, "PBEsol": 0.106, "PBEsol on the mesh": 0.106}, "spin_in_its_sphere_in_HSE06": {"s": 0.01, "p": 0.002}, "isotropic_a_MHz": {"HSE06": 37.1, "DD-PBE0": 41.4, "r²SCAN": 46.8, "PBEsol": 46.9, "PBEsol on the mesh": 50.9}, "axial_b_MHz": {"HSE06": 5.91, "DD-PBE0": 5.47, "r²SCAN": 5.7, "PBEsol": 4.95, "PBEsol on the mesh": 4.92}, "principal_values_in_HSE06_MHz": [48.9, 31.8, 30.6], "axis_of_b_in_HSE06": "0.68 -0.29 0.68"}, {"nucleus": "⁶⁹Ga", "count": 1, "role": "the one with the most spin in HSE06", "place_Å": "-1.63 -1.10 -1.62", "neighbours": "3 P at 2.34 to 2.37 Å", "spin_on_each_atom": {"HSE06": 0.331, "DD-PBE0": 0.297, "r²SCAN": 0.324, "PBEsol": 0.258, "PBEsol on the mesh": 0.27}, "spin_in_its_sphere_in_HSE06": {"s": 0.077, "p": 0.173, "d": 0.001}, "isotropic_a_MHz": {"HSE06": 1182, "DD-PBE0": 1045, "r²SCAN": 1157, "PBEsol": 875, "PBEsol on the mesh": 947}, "axial_b_MHz": {"HSE06": 70.6, "DD-PBE0": 64.2, "r²SCAN": 71.5, "PBEsol": 55.3, "PBEsol on the mesh": 58.1}, "principal_values_in_HSE06_MHz": [1323, 1113, 1109], "axis_of_b_in_HSE06": "0.56 0.62 0.56"}, {"nucleus": "⁶⁹Ga", "count": 1, "place_Å": "1.14 -1.16 1.14", "from_the_nearest_atom_with_the_most_spin_Å": 3.91, "neighbours": "1 H at 1.60 Å and 3 P at 2.35 to 2.36 Å", "spin_on_each_atom": {"HSE06": 0.035, "DD-PBE0": 0.035, "r²SCAN": 0.034, "PBEsol": 0.036, "PBEsol on the mesh": 0.034}, "spin_in_its_sphere_in_HSE06": {"s": 0.027, "p": 0.04, "d": 0.003}, "isotropic_a_MHz": {"HSE06": 422, "DD-PBE0": 433, "r²SCAN": 421, "PBEsol": 450, "PBEsol on the mesh": 401}, "axial_b_MHz": {"HSE06": 17.3, "DD-PBE0": 16.8, "r²SCAN": 18.0, "PBEsol": 16.1, "PBEsol on the mesh": 16.3}, "principal_values_in_HSE06_MHz": [457, 405, 404], "axis_of_b_in_HSE06": "-0.55 0.63 -0.55"}, {"nucleus": "³¹P", "count": 1, "place_Å": "-3.00 0.20 -3.00", "from_the_nearest_atom_with_the_most_spin_Å": 2.34, "neighbours": "4 Ga at 2.34 to 2.36 Å", "spin_on_each_atom": {"HSE06": 0.067, "DD-PBE0": 0.065, "r²SCAN": 0.067, "PBEsol": 0.061, "PBEsol on the mesh": 0.064}, "spin_in_its_sphere_in_HSE06": {"s": 0.005, "p": 0.028, "d": 0.003}, "isotropic_a_MHz": {"HSE06": 104, "DD-PBE0": 91.1, "r²SCAN": 113, "PBEsol": 78.6, "PBEsol on the mesh": 80.9}, "axial_b_MHz": {"HSE06": 20.1, "DD-PBE0": 19.8, "r²SCAN": 20.4, "PBEsol": 18.3, "PBEsol on the mesh": 19.7}, "principal_values_in_HSE06_MHz": [144, 85.8, 81.7], "axis_of_b_in_HSE06": "0.63 -0.44 0.63"}, {"nucleus": "⁶⁹Ga", "count": 1, "place_Å": "-4.35 -1.19 -4.35", "from_the_nearest_atom_with_the_most_spin_Å": 3.86, "neighbours": "4 P at 2.36 Å", "spin_on_each_atom": {"HSE06": 0.021, "DD-PBE0": 0.021, "r²SCAN": 0.021, "PBEsol": 0.02, "PBEsol on the mesh": 0.02}, "spin_in_its_sphere_in_HSE06": {"s": 0.006, "p": 0.01, "d": 0.004}, "isotropic_a_MHz": {"HSE06": 87.8, "DD-PBE0": 82.5, "r²SCAN": 84.9, "PBEsol": 74.5, "PBEsol on the mesh": 74.7}, "axial_b_MHz": {"HSE06": 5.31, "DD-PBE0": 4.97, "r²SCAN": 5.44, "PBEsol": 4.45, "PBEsol on the mesh": 4.48}, "principal_values_in_HSE06_MHz": [98.4, 83.3, 81.6], "axis_of_b_in_HSE06": "0.42 0.80 0.42"}, {"nucleus": "⁶⁹Ga", "count": 2, "place_Å": "1.27 1.70 -1.80", "from_the_nearest_atom_with_the_most_spin_Å": 4.03, "neighbours": "3 P at 2.31 to 2.32 Å", "spin_on_each_atom": {"HSE06": 0.071, "DD-PBE0": 0.076, "r²SCAN": 0.069, "PBEsol": 0.08, "PBEsol on the mesh": 0.073}, "spin_in_its_sphere_in_HSE06": {"s": 0.004, "p": 0.036, "d": 0.002}, "isotropic_a_MHz": {"DD-PBE0": 61.2, "r²SCAN": 65.1, "PBEsol": 66.9, "PBEsol on the mesh": 52.8}, "axial_b_MHz": {"HSE06": 15.0, "DD-PBE0": 17.0, "r²SCAN": 15.6, "PBEsol": 18.5, "PBEsol on the mesh": 16.7}, "principal_values_in_HSE06_MHz": [82.1, 37.8, 36.5], "axis_of_b_in_HSE06": "-0.56 -0.59 0.59"}, {"nucleus": "⁶⁹Ga", "count": 2, "place_Å": "-4.32 -3.89 -1.60", "from_the_nearest_atom_with_the_most_spin_Å": 3.87, "neighbours": "4 P at 2.36 to 2.38 Å", "spin_on_each_atom": {"HSE06": 0.015, "DD-PBE0": 0.014, "r²SCAN": 0.015, "PBEsol": 0.014, "PBEsol on the mesh": 0.014}, "spin_in_its_sphere_in_HSE06": {"s": 0.005, "p": 0.007, "d": 0.002}, "isotropic_a_MHz": {"HSE06": 72.5, "DD-PBE0": 69.9, "r²SCAN": 73.0, "PBEsol": 65.5, "PBEsol on the mesh": 64.5}, "axial_b_MHz": {"HSE06": 3.53, "DD-PBE0": 3.3, "r²SCAN": 3.73, "PBEsol": 2.93, "PBEsol on the mesh": 3.14}, "principal_values_in_HSE06_MHz": [79.6, 69.6, 68.3], "axis_of_b_in_HSE06": "0.44 0.42 0.80"}, {"nucleus": "³¹P", "count": 2, "place_Å": "-0.25 -2.51 -2.93", "from_the_nearest_atom_with_the_most_spin_Å": 2.37, "neighbours": "4 Ga at 2.35 to 2.38 Å", "spin_on_each_atom": {"HSE06": 0.029, "DD-PBE0": 0.029, "r²SCAN": 0.03, "PBEsol": 0.026, "PBEsol on the mesh": 0.029}, "spin_in_its_sphere_in_HSE06": {"s": 0.002, "p": 0.009, "d": 0.002}, "isotropic_a_MHz": {"HSE06": 46.6, "DD-PBE0": 40.9, "PBEsol": 33.7, "PBEsol on the mesh": 35.2}, "axial_b_MHz": {"HSE06": 7.47, "DD-PBE0": 7.42, "r²SCAN": 7.52, "PBEsol": 6.49, "PBEsol on the mesh": 7.4}, "principal_values_in_HSE06_MHz": [61.5, 40.3, 37.8], "axis_of_b_in_HSE06": "-0.36 0.62 0.69"}], "agreement_between_methods": {"about": "Each is against HSE06. The overlap is 1 − Σ|s − s′|/Σ(|s| + |s′|) over all atoms, and is 1 where their spins are the same. The counts and the mean are over the shells above that have a principal value of 5 MHz or more in HSE06, and the mean is of the changes' sizes, in the principal value whose axis lies nearest to that of HSE06's largest.", "DD-PBE0": {"overlap_of_the_atoms'_spins": 0.96, "shells_with_the_same_sign_of_a": "8 of 8", "same_strongest_shell": true, "mean_change_in_the_largest_principal_value_percent": 8}, "r²SCAN": {"overlap_of_the_atoms'_spins": 0.98, "shells_with_the_same_sign_of_a": "8 of 8", "same_strongest_shell": true, "mean_change_in_the_largest_principal_value_percent": 7}, "PBEsol": {"overlap_of_the_atoms'_spins": 0.9, "shells_with_the_same_sign_of_a": "8 of 8", "same_strongest_shell": true, "mean_change_in_the_largest_principal_value_percent": 18}}, "host_crystal": {"space_group": "F-43m", "primitive_cell_Å": ["2.7260 -2.7260 0.0000", "-2.7260 0.0000 -2.7260", "2.7260 2.7260 0.0000"], "supercell_matrix": [[-3, -6, -3], [-3, 0, 3], [-3, 0, -3]], "nearest_image_Å": 16.4}, "run_times": ["a rough start in PBEsol or PBEsol+U, an HSE06 relaxation, and the couplings in HSE06 and then in the three other methods, and in PBEsol on a mesh, in VASP (216 atoms): 9,261 s on 32 vCPUs (AMD EPYC)."]}